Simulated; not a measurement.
{"film": "amorphous Ga₂O₃", "defect": "one added F", "series": "Added F atoms in amorphous Ga₂O₃, from site to site", "method": "Plane-wave PAW DFT in our DFT code, at the one k-point (¼, ¼, ¼) and at the film's own fixed lattice. r²SCAN found the structures, with the middle of a smooth cutoff at 330 eV in the searches and then at 540 eV. HSE06, DD-PBE0 and HISS are single points at those structures, at 510 eV. DD-PBE0 has 1/ε∞ = 0.307 of exact exchange, by the film's calculated ε∞, and HISS is a double range-separated hybrid. An even number of electrons was relaxed without spin, and then tested for a lower magnetic state in r²SCAN, but not in the hybrids. \"HSE06, relaxed\" is no single point, but has each structure converged again in HSE06. At each charge DFT relaxed starting structures about the site. Where a first round of those gave a form of the wanted sort, with an even number of electrons, a learned potential proposed more. The lowest form of that sort was taken, which needn't be the lowest in the cell. Where hops were searched, it then settled, step by step, into any lower minimum that it reaches with its charge kept, either over less than 0.2 eV or, if that minimum is no hop away, by a way no higher than its lowest hop. The film wasn't annealed about it. Only the ion F⁻ was searched, between the film's atoms or in the place of an O that it pushes out. The first starts lay within about 3.5 Å of the chosen O, and were followed wherever they relaxed to. A formation energy has the Fermi level at the same method's conduction edge, counts F from ½F₂ at rest, and has Kumagai and Oba's correction for a charge's images. The edges are from a 2×2×2 mesh through Γ. Electrons that spread over more than a quarter of the atoms are the band's, and give no value. Atoms' charges and spins, lengths and harmonic wavenumbers are r²SCAN's, the last with all but the defect's own atoms held. A free energy adds the ideal gases, those atoms' modes and an O₂'s spin states, less the chosen O's three modes for each O of the film that those atoms include or replace, and no other change in the film's vibrations or edges. To see whether the glass itself had relaxed, each of r²SCAN's forms was undone and relaxed, which can miss a gain. A form one hop away wasn't, and may include one. It's the end of a hop that was recorded, and others may end lower. In, Ga and Zn count as bonded to O, F or N within 2.65, 2.35 and 2.5 Å, and to Cl within 0.35 more. Two anions are bonded within 2.1 Å, or 2.3 with Cl. A metal's count of O leaves out an added O₂. Its bond to O is broken or made if it passes that length by 0.15 Å on both sides. Coordinates are in Å from the middle of the defect's anions, or from the O that has most of a lone hole, as are a form's distances to the chosen site and to other forms. The film's change leaves out any atom that is added or taken out, with its bonds.", "film's_making": "The film is modelled by 8 cubic, periodic and stoichiometric cells of 180 atoms, with no surface and no hydrogen of their own. A learned potential cooled each from a melt, at 10 K/ps from 1,900 to 700 K, at no pressure. r²SCAN relaxed the cells to zero pressure, though a cube keeps a shear stress of about 1 GPa, and aged them: it put a vacancy (neutral, and +2) or a proton at each O, or a hydride beside each metal atom, relaxed, undid that and relaxed again, and kept any form that was over 0.04 eV lower with no O–O or metal–metal bond. A wider search can still find lower ones. A sputtered or ALD film isn't made so, and its structure may differ.", "known_errors": "At 30 sites of ten such defects in three compositions, r²SCAN's search was repeated with up to twice the starts and other random shakes. Of their 55 forms, 51 kept their energy within 0.05 eV. The other four differed by 0.3 to 0.5 eV (20 to 35% of r²SCAN's mean gap), two each way, so a search can miss a lower form. In cells four times as large, relaxed again in r²SCAN at the lower cutoff and with no new search, 55 formation energies moved by 0.13 eV, and 39 levels by 0.12 (root mean squares; both about 9% of that gap). Those of charged added O, of two holes and of two trapped electrons moved by up to 0.5. At the same structures, 16 r²SCAN levels differed in VASP by 0.04 eV, and 47 formation energies by 0.08 (root mean squares; 3 and 6% of that gap).", "lab_check": "No energy or level of this defect in an amorphous film was compared with a measurement, so those and their trends with composition are unchecked. In crystals, the enthalpies of making ZnF₂ and GaF₃ from their metals' oxides and F₂, with O₂ given off, were compared with measured ones, at 298 K and with r²SCAN's harmonic modes. HSE06's were 2.5% off (0.05 eV for each F; a root mean square), within our bar of 0.2 eV, r²SCAN's and DD-PBE0's 3%, and HISS's 6%. HSE06's gap of amorphous InGaZnO₄ is 21% under measured ones, and DD-PBE0's and HISS's are 8 to 9% over.", "cell": {"atoms": "Ga72 O108", "side_Å": 12.91, "film's_density_g/cm³": 5.26}, "site": "cell 6, site 112, an O that was chosen at random, apart from its cell's others", "cell's_gap_eV": {"r²SCAN": 2.29, "HSE06": 3.44, "DD-PBE0": 4.73, "HISS": 4.48, "HSE06, relaxed": 3.45}, "calculated_static_permittivity_in_the_correction": 11.1, "charges": [{"charge": "−1", "starting_structures": "45", "it_is": "a fluoride ion", "its_anions": [{"atom": "F", "its_metals_(and_how_many_O_each_has)": "Ga at 2.00 Å (4 O), Ga at 2.14 Å (4 O)", "Bader_charge_e": -0.8}], "from_the_chosen_site_Å": 5.24, "film's_change": {"furthest_move": "O by 0.34 Å"}, "atoms_within_3.5_Å_xyz": "F 0.00 0.00 0.00; Ga 1.46 -0.35 1.32; Ga 0.86 -1.32 -1.46; O 2.06 -1.50 -0.05; Ga -2.00 -1.40 -0.79; O 2.24 1.32 0.61; O -0.80 -1.19 -2.29; O 0.30 -1.46 2.33; O -0.73 -2.69 -0.10; O -2.76 0.52 -0.94; O -2.66 -1.12 1.03; O 0.63 1.48 2.67; O -2.03 1.86 1.48; O 1.77 -0.08 -2.60; Ga -1.54 -1.55 2.39; Ga -3.26 0.64 0.83; Ga 1.46 2.75 1.53", "its_own_atoms'_wavenumbers_cm⁻¹": [363, 251, 216], "formation_energy_eV": {"r²SCAN": -3.98, "HSE06": -4.0, "DD-PBE0": -4.61, "HISS": -4.66, "HSE06, relaxed": -4.02}, "of_which_the_images'_correction_in_r²SCAN_eV": 0.14, "to_add_for_a_free_energy_eV": {"against": "1 bar of F₂", "100 °C": 0.32, "250 °C": 0.44}}], "note_on_the_runs": "A run of rough relaxations has up to four, with the time of all and the steps of the longest.", "run_times": ["rough r²SCAN relaxations of a search, in our DFT code, 13 runs (180 to 181 atoms): 69 to 1,680 s each on 4 vCPUs (AMD EPYC, Intel Xeon).", "relaxations with a learned potential, and not DFT (181 atoms): 8 s on one shared H100.", "r²SCAN relaxation and single point, in our DFT code, 2 runs (180 to 181 atoms): 245 to 455 s each on 8 vCPUs (AMD EPYC, Intel Xeon).", "single points in HSE06, DD-PBE0, HISS, with the search for lower states, in our DFT code (181 atoms): 38 s on one H100.", "HSE06 relaxation and single point, in our DFT code (181 atoms): 26 s on one H100.", "r²SCAN force constants by finite differences, in our DFT code, 2 runs (180 to 181 atoms): 292 to 433 s each on 8 vCPUs (AMD EPYC, Intel Xeon).", "the molecule F₂ in each method, with its modes, in our DFT code (2 atoms): 117 s on 8 vCPUs (AMD EPYC).", "rough r²SCAN relaxations of a search, in our DFT code (180 atoms): 62 s on 8 vCPUs (AMD EPYC).", "single points in HSE06, DD-PBE0, HISS, with the search for lower states, in our DFT code (180 atoms): 54 s on one H200.", "HSE06 relaxation and single point, in our DFT code (180 atoms): 27 s on one H200.", "single points in r²SCAN, HSE06, DD-PBE0, HISS, with the search for lower states, in our DFT code (180 atoms): 147 s on one H200.", "single points in HSE06, with the search for lower states, in our DFT code (180 atoms): 38 s on one H200."]}